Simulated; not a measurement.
{"formula": "CaAs2O6", "space_group": "P-31m", "property": "point defect", "of": {"defect": "N on O's site"}, "method": {"name": "HSE06 supercell at one k-point, with the atoms held where r²SCAN left them after a search in PBEsol, and corrected for its size", "program": "VASP 6.6.1, with our DFT code for the band gap and the permittivities, and pydefect 0.10.1 for the correction", "known_error": "Only two deep acceptors' levels were checked, which were 0.06 and 0.13 eV deeper than measured."}, "notes": ["Charges from +1 to −1 were calculated, in a supercell of 72 atoms whose images lie 9.7 Å apart. There, at one mean-value k-point, away from Γ, VASP relaxed eight defect structures with PBEsol, and then, with r²SCAN, the best at each charge that the defect held. A relaxation stops, often at its first step in the second functional, once it is predicted to gain under 4 meV more in the first or 8 meV in the second, and that gain is counted. One that runs out of steps may have up to 50 meV left. The size correction (after Kumagai and Oba) uses a static permittivity of 7.0 to 11.1 by axis.", "Each charge's spin was chosen in PBEsol, at a k-point that splits degenerate levels, so a higher one may be the true one. Only the nearest neighbours are listed, so longer bonds may be left out.", "The remaining notes are on the crystal's structure and ground state.", "The gap in r²SCAN is typically 20 to 30% too narrow, by our tests."], "caution": "Some of these results are doubtful; see the notes after them.", "values": {"host_band_gap_eV": 5.71, "stable_charges": [1, 0, -1], "transition_levels": [{"charges": "+1/0", "above_valence_band_eV": 1.13, "below_conduction_band_eV": 4.58}, {"charges": "0/-1", "above_valence_band_eV": 3.12, "below_conduction_band_eV": 2.59}]}, "structure": {"cell": {"a": 4.841, "c": 5.098}, "sites": [["Ca", "1a", 0, 0, 0], ["As", "2d", "1/3", "2/3", 0.5], ["O", "6k", 0.3769, 0, 0.2981]], "relaxed_in": "r²SCAN", "starting_structure": "a calculated one from the Materials Project"}, "ground_state": {"method": "r²SCAN", "program": "our DFT code", "energy_above_hull_meV_per_atom": 0, "magnetic_order": "none"}, "notes_on_the_results": {"notes": ["VASP then ran HSE06 on three of the defect's structures and on the perfect cell, with the atoms held. Those are the states that were stable in r²SCAN or might become so, and the hybrid hasn't tested any other charge. The valence-band top is the perfect cell's highest level, moved by r²SCAN's step from its k-point to the true top, and the gap of 5.7 eV is HSE06's by our DFT code.", "As the Fermi level rises through the gap, the defect's charge goes from +1 to 0, then −1. (+1/0) lies 1.13 eV above the valence-band top and 4.58 eV below the conduction-band bottom. (0/−1) lies 3.12 eV above the valence-band top and 2.59 eV below the conduction-band bottom.", "Counting from the valence-band top, the study from r²SCAN's energies, in the same gap, has (+1/0) at 1.16 eV; (0/−1) at 3.14 eV.", "At a charge of −1, it has 2 As at 1.79 Å and 1 Ca at 2.32 Å, where O had 2 As at 1.84 Å and 1 Ca at 2.37 Å. At a charge of 0, with one unpaired electron and 80% of the atoms' spin on one N, it has 2 As at 1.88 Å and 1 Ca at 2.42 Å, where O had 2 As at 1.84 Å and 1 Ca at 2.37 Å. At a charge of +1, with two unpaired electrons and 70% of the atoms' spin on one N, it has 2 As at 1.93 Å, 1 O at 2.23 Å and 1 Ca at 2.62 Å, where O had 2 As at 1.84 Å, 1 Ca at 2.37 Å and 1 O at 2.38 Å.", "HSE06 often makes so wide a gap too narrow, by a few tenths of an eV or, in the widest, by over 2 eV, so levels may lie further from one edge or both than is given, and one just inside the true gap may be missed."]}, "run_times": {"this_property": ["Our DFT code, r²SCAN single point (9 atoms, 5×5×5 k-mesh): 6 s on 4 vCPUs (AMD EPYC).", "Our DFT code, HSE06 single point with band energies (9 atoms, 4×4×4 k-mesh, bands at 4 k-points): 21 s on 16 vCPUs (AMD EPYC).", "Our DFT code, r²SCAN single point with band energies (9 atoms, 6×6×6 k-mesh, bands at 4 k-points): 7 s on 4 vCPUs (AMD EPYC).", "Our DFT code, r²SCAN DFPT Γ-point phonons, permittivity and Born charges with their ground state (9 atoms, 5×5×5 k-mesh, further k-points of its own for the field's response): 11 s on 16 vCPUs (AMD EPYC).", "pydefect, finite-size charge corrections, 9 runs: 2 to 3 s each on 4 vCPUs, summing to 20 s.", "Its runs, timed or not, include those on the perfect crystal, and the semilocal search for the defect's structures."]}}